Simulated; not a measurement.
{"formula": "YZr5N4", "space_group": "C2/m", "property": "optical response and colour of a metal", "method": {"name": "r²SCAN", "program": "dft", "known_error": "In our tests on 21 metals, its reflectance near 633 nm missed the measured one by 4 percentage points in the median, but by 19 to 28 in copper, TiN and AuAl₂, and in an earlier test by 38 in VN."}, "notes": ["The spectrum is that of independent particles, without local fields or spin–orbit coupling. The free electrons' damping isn't calculated, but taken as 0.1 eV. The transitions between bands are smeared by 0.1 eV, and their lifetimes, which would smooth peaks and dips, are left out.", "A reflectance is a flat surface's at normal incidence, and the colour is that of its mirror reflection in daylight. They and ε are means over polarisations. The film is free-standing and has that mean ε, and the sunlight is AM1.5G. The sphere is far smaller than the wavelength, and a value for a range is a mean over photon energy.", "The lowest plasmon is taken as the first energy at which ε₁ rises through zero with an ε₂ under 2, or under 5 if that zero is sharp. The strongest peak of energy loss can lie far higher. Over 8 eV ε₁ often grazes zero, so the plasmon can be many eV wide, and another zero could have counted. Its energy hasn't been tested against measurement."], "values": {"unscreened_plasma_energy_of_free_electrons_eV": 3.13, "least_unscreened_plasma_energy_over_polarisations_eV": 2.19, "polarisation_of_plasmon_and_onset": "in the direction in which the crystal conducts best", "lowest_plasmon_eV": 15.13, "interband_onset_eV": null, "reflectance_percent": {"450 nm": 42, "550 nm": 51, "633 nm": 53, "650 nm": 53}, "permittivity_at_633_nm": {"ε1": -0.1, "ε2": 18}, "interband_ε2": {"0.5 eV": 35, "0.75 eV": 27, "1 eV": 26, "1.25 eV": 23, "1.5 eV": 22, "2 eV": 18, "3 eV": 9.4, "5 eV": 5.7}, "plasmonic_quality_−ε1/ε2_at_633_nm": 0.01, "colour_CIELAB": {"L*": 76, "a*": -1, "b*": 8, "C*": 8}, "sunlight_absorbed_by_an_opaque_piece_percent": 47, "daylight_through_a_10_nm_film_percent": 29, "width_of_hyperbolic_range_eV": 0.0, "absorption_of_a_small_sphere_in_water_um2_per_um3": {"400 to 700 nm": 20, "700 to 1350 nm": 5.8}, "mean_interband_ε2_from_800_to_2500_nm": 26}, "structure": {"cell": {"a": 14.073, "b": 3.321, "c": 6.696, "beta": 104.52}, "sites": [["Y", "2a", 0, 0, 0], ["Zr", "2c", 0, 0, 0.5], ["Zr", "4i", 0.3287, 0, 0.6822], ["Zr", "4i", 0.3361, 0, 0.1512], ["N", "4i", 0.1717, 0, 0.0873], ["N", "4i", 0.4947, 0, 0.734]], "relaxed_in": "r²SCAN", "starting_structure": "a calculated one from the Alexandria database"}, "ground_state": {"method": "r²SCAN", "program": "dft", "energy_above_hull_meV_per_atom": 76, "magnetic_order": "none"}, "notes_on_the_results": {"notes": ["The free electrons' plasma energy is 3.13 eV (4.1 along b, 2.8 along c and 2.2 perpendicular to the bc plane). The plasmon is given for light polarised in the direction in which the crystal conducts best. That polarisation's ε₁ first rises through zero at 1.41 eV, but with an ε₂ of 14 that is too damped to count as a plasmon. The lowest zero that is sharp, or has little loss, is the plasmon at 15.13 eV.", "Up to 8 eV, the mean ε₂ of the transitions between bands has a local peak of 7.6 at 6.2 eV. For light polarised in the direction in which the crystal conducts best, the ε₂ of the transitions between bands is already over 1 at 0.3 eV, the lowest energy that is looked at, so no onset is given. A clear window, in which it stays under 1 just above the plasmon, is looked for only where the plasmon lies under 5 eV.", "At 633 nm, by axis, ε is −2.2 + 17i along b, −1.2 + 18i along c and 3.1 + 20i perpendicular to the bc plane.", "Between 0.5 and 5 eV, a small sphere of it in water absorbs with its most prominent peak at 4.52 eV, where its cross-section for each volume is 49 μm² per μm³ and ε is 0.40 + 5.5i for the polarisation that absorbs most. The sphere's plasmon needs ε₁ near −3.5 and a small ε₂.", "From 2.68 eV to 4.05 eV, ε₁ is negative for one polarisation and positive for another, and that is the widest of several such stretches. But to count as hyperbolic it has to be larger in size than ε₂ in both, and no such range is 0.05 eV wide. Within that stretch it comes nearest at 2.92 eV, where ε is −1.9 + 11i at 44° from c and 2.1 + 8.1i along b."]}, "run_times": {"this_property": ["r²SCAN single point with independent-particle optics (10 atoms, 450 k-points, 77 empty bands): 15 min on 16 vCPUs (AMD EPYC)."]}}